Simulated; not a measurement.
{"formula": "V2FeCo2", "space_group": "Cmc2_1", "property": "plasma frequency and Fermi velocity", "method": {"name": "r²SCAN", "program": "The DFT code and BoltzTraP2 26.3.1", "known_error": "In our tests on 28 metals, its plasma frequencies missed the measured ones by 13% in the median and were mostly too high, most of all in the magnets Fe and FeSn, at 1.7 and 2.6 times the measured."}, "notes": ["BoltzTraP2 interpolated the bands from 405 irreducible k-points. The sums over the Fermi surface are at 300 K, without spin–orbit coupling. The plasma frequency is Drude's, unscreened. All electrons are taken to have one mean free path λ, which isn't calculated. Correlations that make electrons heavier are left out.", "These are the figures of the magnetic order that is given, and can change much with that order.", "The remaining notes are on the crystal's structure and ground state.", "r²SCAN puts the magnetic metals Cr, Fe and Co too low in energy beside many of their compounds, so one that has been made can seem unstable, most of all where that element is among its competing phases.", "r²SCAN can give a metal moments that are too large, or that the real one lacks, and can choose the wrong order."], "structure": {"cell": {"a": 4.092, "b": 11.913, "c": 4.857}, "sites": [["V", "4a", 0, 0.0863, 0], ["V", "4a", 0, 0.2961, 0.1779], ["Fe", "4a", 0, 0.1153, 0.4948], ["Co", "4a", 0, 0.3146, 0.6705], ["Co", "4a", 0, 0.4944, 0.3261]], "relaxed_in": "r²SCAN", "starting_structure": "a calculated one from the Alexandria database"}, "values": {"plasma_frequency_eV": 2.09, "rms_fermi_velocity_1e5_m_per_s": 1.82, "resistivity_times_mean_free_path_1e-16_ohm_m2": 22.0, "lowest_plasma_frequency_eV": 0.97, "highest_plasma_frequency_eV": 2.92, "resistivity_times_mean_free_path_along_best_axis_1e-16_ohm_m2": 12.4, "resistivity_times_mean_free_path_along_worst_axis_1e-16_ohm_m2": 77.1}, "ground_state": {"method": "r²SCAN", "program": "dft", "energy_above_hull_meV_per_atom": 218, "magnetic_order": "antiferromagnetic"}, "notes_on_the_results": {"notes": ["The plasma frequency is 2.92 eV along c, 1.91 along a and 0.97 along b, with a root mean square of 2.09. On their own k-mesh, these sums have 0.60 states per eV and atom at the Fermi level.", "The resistivity times λ is 12.4 × 10⁻¹⁶ Ω m² along c, 23.5 along a and 77.1 along b, with a harmonic mean of 22.0."]}, "run_times": {"this_property": ["r²SCAN single point with band energies, 8 runs (20 atoms, 378 k-points, spin-polarised): from 61 s (bands at 165 k-points) to 4.6 min (bands at 160 k-points) on 16 vCPUs, summing to 20 min.", "BoltzTraP2, band interpolation and Boltzmann transport, 3 runs (20 atoms, 30 bands): from 6 s (70 irreducible k-points) to 6 s (405 irreducible k-points) on 4 vCPUs (AMD EPYC), summing to 18 s.", "Together these used 5.4 vCPU-hours."]}}